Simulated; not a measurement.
{"formula": "LiAcPt2Si2", "space_group": "P-3m1", "property": "optical response and colour of a metal", "method": {"name": "r²SCAN", "program": "dft", "known_error": "In our tests on 21 metals, its reflectance near 633 nm missed the measured one by 4 percentage points in the median, but by 19 to 28 in copper, TiN and AuAl₂, and in an earlier test by 38 in VN."}, "notes": ["The spectrum is that of independent particles, without local fields or spin–orbit coupling. The free electrons' damping isn't calculated, but taken as 0.1 eV. The transitions between bands are smeared by 0.1 eV, and their lifetimes, which would smooth peaks and dips, are left out.", "A reflectance is a flat surface's at normal incidence, and the colour is that of its mirror reflection in daylight. They and ε are means over polarisations. The film is free-standing and has that mean ε, and the sunlight is AM1.5G. The sphere is far smaller than the wavelength, and a value for a range is a mean over photon energy. The dip is the lowest clear local minimum from 390 to 750 nm, and its place is only rough.", "The lowest plasmon is taken as the first energy at which ε₁ rises through zero with an ε₂ under 2, or under 5 if that zero is sharp. The strongest peak of energy loss can lie far higher. Over 8 eV ε₁ often grazes zero, so the plasmon can be many eV wide, and another zero could have counted. Its energy hasn't been tested against measurement."], "values": {"unscreened_plasma_energy_of_free_electrons_eV": 4.86, "least_unscreened_plasma_energy_over_polarisations_eV": 4.4, "polarisation_of_plasmon_and_onset": "across c", "lowest_plasmon_eV": 14.16, "interband_onset_eV": null, "reflectance_percent": {"450 nm": 45, "550 nm": 49, "633 nm": 48, "650 nm": 48}, "permittivity_at_633_nm": {"ε1": 0.62, "ε2": 14}, "dip_in_reflectance": {"wavelength_nm": 700, "reflectance_percent": 46}, "interband_ε2": {"0.5 eV": 24, "0.75 eV": 23, "1 eV": 34, "1.25 eV": 25, "1.5 eV": 12, "2 eV": 13, "3 eV": 7.8, "5 eV": 7.3}, "colour_CIELAB": {"L*": 76, "a*": -6, "b*": 4, "C*": 7}, "sunlight_absorbed_by_an_opaque_piece_percent": 44, "daylight_through_a_10_nm_film_percent": 31, "width_of_hyperbolic_range_eV": 0.0, "absorption_of_a_small_sphere_in_water_um2_per_um3": {"400 to 700 nm": 22, "700 to 1350 nm": 7.8}, "mean_interband_ε2_from_800_to_2500_nm": 24}, "structure": {"cell": {"a": 4.237, "c": 7.204}, "sites": [["Li", "1a", 0, 0, 0], ["Ac", "1b", 0, 0, 0.5], ["Pt", "2d", "1/3", "2/3", 0.1389], ["Si", "2d", "1/3", "2/3", 0.8]], "relaxed_in": "r²SCAN", "starting_structure": "a calculated one from the Alexandria database"}, "ground_state": {"method": "r²SCAN", "program": "dft", "energy_above_hull_meV_per_atom": 0, "magnetic_order": "none"}, "notes_on_the_results": {"notes": ["The free electrons' plasma energy is 4.86 eV (5.1 across c and 4.4 along c). The plasmon is given for light polarised across c, where the crystal conducts best. That polarisation's ε₁ first rises through zero at 0.83 eV, but with an ε₂ of 35 that is too damped to count as a plasmon. The lowest zero that is sharp, or has little loss, is the plasmon at 14.16 eV.", "Up to 8 eV, the mean ε₂ of the transitions between bands has local peaks of 34 at 1.0 eV, 16 at 2.3 eV and 9.8 at 4.6 eV. For light polarised across c, the ε₂ of the transitions between bands is already over 1 at 0.3 eV, the lowest energy that is looked at, so no onset is given. A clear window, in which it stays under 1 just above the plasmon, is looked for only where the plasmon lies under 5 eV.", "At 633 nm, by axis, ε is −3.0 + 15i across c and 7.9 + 11i along c. Depending on the polarisation, it reflects 53% across c and 38% along c, a contrast of 15 points.", "Between 0.5 and 5 eV, a small sphere of it in water absorbs with its most prominent peak at 2.83 eV, where its cross-section for each volume is 35 μm² per μm³ and ε is −1.4 + 6.5i for the polarisation that absorbs most. By 5 eV that cross-section has risen further, to 59. The sphere's plasmon needs ε₁ near −3.5 and a small ε₂.", "From 4.63 eV to 6.45 eV, ε₁ is negative for one polarisation and positive for another, and that is the widest of several such stretches. But to count as hyperbolic it has to be larger in size than ε₂ in both, and no such range is 0.05 eV wide. Within that stretch it comes nearest at 5.04 eV, where ε is −1.3 + 7.5i across c and 1.8 + 6.6i along c."]}, "run_times": {"this_property": ["r²SCAN single point with independent-particle optics (6 atoms, 600 k-points, 56 empty bands, k·p interpolation between the k-points): 25 min on 4 vCPUs (Intel Xeon)."]}}